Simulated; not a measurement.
{"formula": "Ba2CaPd9", "space_group": "R-3m", "property": "magnetic moments under pressure", "method": {"name": "r²SCAN, from cells of slightly less and more volume with the shape and atoms relaxed, at 0 K", "program": "dft", "known_error": "In our tests of r²SCAN on three strongly magnetic metals, the net moment's fall with pressure was within 12% of the measured one in two of them, but three times too small in YFe₂, and in 29 crystals whose d ln m/d ln V was 1 or more, another meta-GGA found no magnetic order in half, and typically differed by a factor of two in the rest."}, "caution": "The crystal's structure or ground state is in some doubt; see the notes after the results.", "structure": {"cell": {"a": 5.463, "c": 27.494}, "sites": [["Ba", "6c", 0, 0, 0.139], ["Ca", "3a", 0, 0, 0], ["Pd", "3b", 0, 0, 0.5], ["Pd", "6c", 0, 0, 0.3327], ["Pd", "18h", 0.1666, 0.8334, 0.2529]], "relaxed_in": "r²SCAN", "starting_structure": "a calculated one from the Alexandria database"}, "values": {"log_moment_slope_with_log_volume": 13.9, "hydrostatic_bulk_modulus_GPa": 97.2}, "ground_state": {"method": "r²SCAN", "program": "dft", "energy_above_hull_meV_per_atom": 44, "magnetic_order": "ferromagnetic", "kind_of_order_is_decided_in_this_method": false}, "notes_on_the_results": {"notes": ["With 2% less and more volume (steps of 0.02 in ln V), and the shape and atoms relaxed, in the same magnetic order, the pressure changes by +2.05 and −1.84 GPa, which is a bulk modulus of 97.2 GPa. Each 1% of volume changes a by 0.33% and c by 0.33%.", "The integral of the spin density's size, which is 0.06 μB per atom, changes by −32.35% when squeezed and by +23.44% when stretched, so d ln m/d ln V is 13.95. The net moment changes by −0.170 and +0.121 μB per formula unit.", "The remaining notes are on the crystal's structure and ground state.", "The magnetic order is undecided, since the lowest states are too close to rank with confidence. DFT often gives a metal weak moments that the real one lacks, so this one's may not be real."]}, "run_times": {"this_property": ["r²SCAN relaxation in a fixed cell, 5 runs (12 atoms, 400 k-points, spin-polarised): from 15 s (2 steps) to 37 s (4 steps) on 16 vCPUs, summing to 2.5 min."]}}